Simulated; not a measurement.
{"formula": "Pt0.75Mo0.25Se2", "space_group": "P-3m1", "property": "random alloy", "of": {"alloy": "Pt1-xMoxSe2", "x": 0.25}, "method": {"name": "r²SCAN+rVV10 on a special quasirandom cell of 60 atoms, at 0 K and without the entropy of mixing; the gap is HSE06's without spin–orbit coupling, from that cell's highest filled level to its lowest empty one", "program": "The DFT code, and icet 4.0 for the arrangement", "known_error": "In our one test on a magnet of a 4d or 5d metal HSE06's gap was about 2 eV wider than the measured one, and in 44 magnetic insulators of 3d metals it missed by 0.7 eV on average."}, "notes": ["The gap is that of one small arrangement, whose outermost levels may lie on a few atoms, so it can differ in a larger cell.", "Without a U, r²SCAN's gap in a compound with moments on an open d shell can be several times too narrow, or missing.", "HSE06 can hold up the moments of an open d shell, and open a false gap in a compound that is really a metal, or make a real gap far too wide.", "r²SCAN+rVV10 can choose the wrong magnetic order for an end member, or give one to a crystal that really has none.", "Spin–orbit coupling is left out, which may narrow the gap.", "The distances are means over each shared site's 6 nearest atoms.", "The formation energy is relative to fcc Pt, bcc Mo and trigonal Se."], "caution": "Some of these results are doubtful; see the notes after them.", "values": {"band_gap_eV": 0.53, "mixing_energy_meV_per_atom": 22.9, "interaction_parameter_eV_per_shared_site": 0.367, "formation_energy_eV_per_atom": -0.434, "net_spin_moment_μB_per_atom": 0.0, "mean_sizes_of_spin_moments_in_atomic_spheres_μB": {"Mo": 0.56}, "density_g_per_cm3": 8.33, "volume_Å3_per_atom": 21.81, "volume_above_vegards_law_percent": 3.0, "mean_nearest_neighbour_distances_Å": {"Pt–Se": 2.51, "Mo–Se": 2.58}}, "structure": {"cell": {"a": 3.639, "c": 5.706}, "sites": [[{"Pt": 0.75, "Mo": 0.25}, "1a", 0, 0, 0], ["Se", "2d", "1/3", "2/3", 0.2435]], "relaxed_in": "r²SCAN+rVV10", "starting_structure": "one between the relaxed PtSe2 and MoSe2, both begun in the structure of PtSe2, which is a measured one from the Crystallography Open Database"}, "ground_state": {"method": "r²SCAN+rVV10", "program": "dft", "energy_above_hull_meV_per_atom": 87}, "notes_on_the_results": {"notes": ["Those differ slightly, which adds to the error of any difference between the runs, and can by itself fail a check.", "MoSe2 keeps this space group, but differs much from PtSe2 in its atoms' places or its cell's shape, and the mixing energy and Vegard's law are taken from that form.", "By a learned potential, MoSe2 would distort in this structure and gain 105 meV per atom. Its energy and volume leave that out, while the alloy's cell was free to distort, so the mixing energy may be too low, and the departure from Vegard's law may be the distortion's.", "Among measured and predicted phases the hull is of PtSe2 (P-3m1) and MoSe2 (R3m), and lies 64 meV per atom below those end members.", "The cell's spins were started in the antiferromagnetic order that was found for MoSe2. No other start was tried, so a lower state may exist, and a real alloy's spins may be disordered. The mixing energy is taken from each end member's own lowest state, which for PtSe2 has no moments.", "Of its spins, 1 of the 3 on Mo ended reversed.", "Two Mo atoms in the cell lie only 2.78 Å apart, against 3.53 for the nearest two of Pt, so its values may be those of bonded pairs.", "The structure is the supercell's average, in PtSe2's symmetry, and the atoms lie up to 0.51 Å from its sites. A learned potential took the relaxation's first steps, and DFT finished it."]}, "run_times": {"this_property": ["r²SCAN+rVV10 single point, 4 runs (3 atoms): from 4 s (700 k-points, light settings) to 6 s (700 k-points, spin-polarised, light settings) on 4 vCPUs, summing to 21 s.", "r²SCAN+rVV10 relaxation, 3 runs (3 atoms): from 8 s (288 k-points, 8 steps) to 38 s (3,888 k-points, 6 steps) on 4 vCPUs (Intel Xeon), summing to 65 s.", "r²SCAN+rVV10 single point with band energies, 3 runs (3 atoms, 864 k-points): from 6 s (bands at 14 k-points) to 18 s (bands at 1,251 k-points) on 4 vCPUs, summing to 34 s.", "r²SCAN+rVV10 single point with density of states (3 atoms, 2,673 k-points): 13 s on 4 vCPUs (Intel Xeon 6975P-C).", "r²SCAN+rVV10+SOC single point with density of states (3 atoms, 2,673 k-points): 25 s on 4 vCPUs (Intel Xeon 6975P-C).", "r²SCAN+rVV10+SOC single point with band energies (3 atoms, 2,673 k-points, bands at 11 k-points): 55 s on 4 vCPUs (Intel Xeon Platinum 8259CL).", "The learned potential PET-MAD, first guess at the structure, which DFT may not use (3 atoms): 15 s on 4 vCPUs (AMD EPYC).", "r²SCAN+rVV10 single point, 11 runs: from 6 s (3 atoms, 576 k-points, spin-polarised, light settings) to 13 s (6 atoms, 243 k-points, spin-polarised, light settings) on 4 vCPUs (Intel Xeon), summing to 1.7 min.", "r²SCAN+rVV10 single point, 5 runs (spin-polarised): from 3 s (6 atoms, 288 k-points, light settings) to 15 min (60 atoms, 80 k-points) on 16 vCPUs, summing to 16 min.", "r²SCAN+rVV10 relaxation, 5 runs (3 atoms): from 9 s (288 k-points, 5 steps) to 19 s (288 k-points, spin-polarised, 8 steps) on 4 vCPUs (Intel Xeon), summing to 71 s.", "r²SCAN+rVV10 relaxation, 4 runs: from 9 s (3 atoms, 726 k-points, spin-polarised, 7 steps) to 34 s (6 atoms, 2,000 k-points, spin-polarised, 6 steps) on 16 vCPUs, summing to 68 s.", "r²SCAN+rVV10 single point with band energies, 4 runs (spin-polarised): from 59 s (6 atoms, 2,000 k-points, bands at 452 k-points) to 24 min (60 atoms, 80 k-points, bands at 98 k-points) on 16 vCPUs (Intel Xeon), summing to 57 min.", "The learned potential PET-OMat, relaxations of the shaken end members, with the choice of their supercell (60 atoms): 2.7 min on 4 vCPUs (AMD EPYC).", "icet and the learned potential PET-OMat, search for a special quasirandom structure, and its relaxation to start DFT from (60 atoms): 63 s on 4 vCPUs (AMD EPYC).", "r²SCAN+rVV10 relaxation, unconverged, 2 runs (60 atoms, 36 k-points, spin-polarised, 6 steps): 2.1 to 3.9 h each on 16 vCPUs.", "r²SCAN+rVV10 relaxation (60 atoms, 36 k-points, spin-polarised, 5 steps): 4.2 h on 16 vCPUs (Intel Xeon).", "HSE06 single point with band energies, 2 runs (60 atoms, 4 k-points, bands at 3 k-points, spin-polarised): 10 to 21 min each on 32 vCPUs (Intel Xeon).", "PBEsol+U single point, 7 runs (60 atoms, 4 k-points, spin-polarised): 17 to 97 s each on 16 vCPUs, summing to 5.3 min.", "PBEsol+U search for the lowest filling of the orbitals (60 atoms, 4 k-points, spin-polarised, light settings): 45 min on 16 vCPUs (Intel Xeon).", "Together these used 213 vCPU-hours.", "Of these, the runs added for a random alloy's supercell (methods run: r²SCAN+rVV10, a learned potential, HSE06, PBEsol+U) used 213 vCPU-hours.", "A calculation may also rest on runs that weren't added for it.", "Its runs, timed or not, include those on its pure end members."]}}